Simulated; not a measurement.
{"formula": "Zr3IrC", "space_group": "Cmcm", "property": "Bader charges", "method": {"name": "r²SCAN, with Bader's analysis of the density", "program": "our DFT code", "known_error": "In our tests on over 100 crystals, our DFT code's and VASP's mean charges of an element differed by 0.01 e in the median, and by about 0.3 e at most, in perchlorates, where our DFT code's match a calculation with all the electrons."}, "notes": ["Sites are numbered by element in the order of the structure's list, and are given only where an element's atoms differ by 0.05 e or more.", "A Bader charge is not an oxidation state: in a salt it's usually smaller, and in an alloy it also counts how the atoms share the space.", "Our own script averages the atoms' charges, and gives any maximum of the density on a bond between two like atoms of a non-metal or metalloid to those atoms.", "Electrons between the atoms, as in an electride, count as an atom's unless the density has a maximum there.", "The values leave out spin–orbit coupling."], "values": {"mean_charges_e": {"Zr": 1.55, "Ir": -2.47, "C": -2.17}, "charges_of_unlike_sites_e": {"Zr1": 1.43, "Zr2": 1.6}, "mean_basin_volumes_Å3": {"Zr": 14.5, "Ir": 28.8, "C": 14.9}}, "structure": {"cell": {"a": 3.351, "b": 11.662, "c": 8.922}, "sites": [["Zr", "4c", 0, 0.061, 0.25], ["Zr", "8f", 0, 0.3697, 0.0603], ["Ir", "4c", 0, 0.7464, 0.25], ["C", "4a", 0, 0, 0]], "relaxed_in": "r²SCAN", "starting_structure": "a calculated one, made by putting other elements into a structure from the Materials Project or the Crystallography Open Database and relaxing it with the learned potential PET-OMat"}, "ground_state": {"method": "r²SCAN", "program": "our DFT code", "energy_above_hull_meV_per_atom": 39, "magnetic_order": "none"}, "run_times": {"this_property": ["Our DFT code, r²SCAN single point with Bader charges (10 atoms, 576 k-points): 35 s on 4 vCPUs (AMD EPYC)."]}}